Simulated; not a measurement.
{"formula": "C6H17Ag2N3O5S2", "space_group": "P2_1", "property": "relaxed structure and formation energy", "method": {"name": "r²SCAN+rVV10", "program": "dft", "known_error": "On molecular and organic crystals with hydrogen in our tests, none with a Hubbard U, it put 14 formation energies 0.1 eV per atom below their measured enthalpies, and made volumes 5% too small, on average. Its competing phases and elements may have used any of our builds. Put on one zero, their energies agreed within 0.13 meV per atom in nine of ten, but about one magnetic run in fifty ended in another state."}, "notes": ["The hull is built from a list of measured and predicted phases of these elements, in the same method. Most of those were relaxed by a learned potential and then loosely by DFT, which in a few left the potential's cell as it was.", "In our tests the cohesive energies of 22 transition metals missed by 0.4 eV per atom on average, and a compound carries its elements' errors in proportion.", "The formation energy leaves out zero-point energy, which matters with so much hydrogen, and in our tests those of compounds rich in N–H bonds lay 0.06 to 0.19 eV per atom below their measured enthalpies.", "An organic compound can lie far above the hull and still keep, since its bonds change only over high barriers.", "The groups are judged by their atoms' distances, and leave out bonds to metals.", "A label such as Ag1 counts that element's sites, in the structure's order.", "The formation energy is relative to fcc Ag, graphite, O₂ molecules, N₂ molecules, H₂ molecules and orthorhombic S₈.", "Our list of phases has no other structure of this formula, so none was compared.", "r²SCAN+rVV10 puts Cu's and Ag's filled d levels too high, so such a compound's gap is typically 0.6 to 1.1 eV too narrow, and can close."], "values": {"formation_energy_eV_per_atom": -0.489, "energy_above_hull_meV_per_atom": 98, "cohesive_energy_eV_per_atom": 4.12, "band_gap_eV": 2.53, "gap_is_direct": true, "least_direct_gap_eV": 2.53, "density_g_per_cm3": 2.46, "volume_Å3_per_atom": 9.48, "magnetic_order": "none", "covalent_groups_of_non_metals_per_formula_unit": {"C3H6NO2S": 1, "C3H5NO2S": 1, "H2O": 1, "NH4": 1}, "dimensions_of_bonding": 2, "is_polar": true, "nearest_neighbours_Å": {"O–H": 0.98, "N–H": 1.02, "C–H": 1.09, "C–O": 1.25, "C–S": 1.83, "Ag–N": 2.32, "Ag–S": 2.45}, "neighbours": {"Ag1": "3 S (1 at 2.45, 1 at 2.52 and 1 at 2.59 Å) and 3 Ag (2 at 2.89 and 1 at 3.11 Å)", "Ag2": "1 N at 2.32 Å, 3 S (1 at 2.50, 1 at 2.61 and 1 at 2.82 Å) and 1 Ag at 3.11 Å [AgNS₃, with angles of 75 to 134°]", "C1 and C5": "1 H at 1.09 to 1.10 Å, 1 N at 1.46 to 1.48 Å and 2 C at 1.53 to 1.54 Å", "C2 and C6": "2 H at 1.09 Å (108 to 109° apart), 1 C at 1.53 Å and 1 S at 1.83 to 1.84 Å (C–C–S 111 to 113°)", "C3 and C4": "2 O at 1.25 to 1.27 Å (124 to 127° apart) and 1 C at 1.54 Å", "O1": "2 H at 0.98 and 0.99 Å (106° apart)", "O2, O3, O4 and O5": "1 C at 1.25 to 1.27 Å", "N1": "3 H (1 at 1.03 and 2 at 1.04 Å) and 1 C at 1.48 Å", "N2": "2 H at 1.02 Å (106° apart), 1 C at 1.46 Å and 1 Ag at 2.32 Å (C–N–Ag 119°)", "N3": "4 H (2 at 1.03, 1 at 1.04 and 1 at 1.05 Å)", "H1": "1 O at 0.98 Å, facing 1 O at 1.72 Å (O–H···O 173°)", "H2, H4, H11, H13 and H14": "1 N at 1.03 to 1.04 Å, facing 1 O at 1.77 to 1.95 Å (N–H···O 133 to 174°)", "H3, H7, H10, H12, H15 and H17": "1 C at 1.09 to 1.10 Å", "H5 and H16": "1 N at 1.04 to 1.05 Å, facing 1 O at 1.70 to 1.72 Å (N–H···O 164°)", "H6": "1 O at 0.99 Å, facing 1 O at 1.75 Å (O–H···O 169°)", "H8": "1 N at 1.02 Å, facing 1 S at 2.40 Å (N–H···S 170°)", "H9": "1 N at 1.02 Å, facing 1 S at 2.55 Å (N–H···S 132°)", "S1": "1 C at 1.84 Å and 2 Ag at 2.45 and 2.52 Å", "S2": "1 C at 1.83 Å and 4 Ag at 2.50 to 2.82 Å"}, "lowest_mixture_of_other_formulas": [{"formula": "(NH4)2CO3·H2O", "space_group": "Pnma", "share_of_atoms": 0.405, "formation_energy_eV_per_atom": -0.855, "structure_is_from": "OQMD"}, {"formula": "(NH4)2S", "space_group": "Fm-3m", "share_of_atoms": 0.183, "formation_energy_eV_per_atom": -0.377, "structure_is_from": "OQMD"}, {"formula": "C", "share_of_atoms": 0.148}, {"formula": "H2O", "space_group": "R-3", "share_of_atoms": 0.143, "formation_energy_eV_per_atom": -1.067, "structure_is_from": "the Materials Project"}, {"formula": "Ag2S", "space_group": "P2_1/c", "share_of_atoms": 0.086, "formation_energy_eV_per_atom": -0.107, "structure_is_from": "the Materials Project"}, {"formula": "(NH4)2S5", "space_group": "P2_1/c", "share_of_atoms": 0.036, "formation_energy_eV_per_atom": -0.3, "structure_is_from": "the Materials Project"}], "energy_above_that_mixture_meV_per_atom": 98}, "measured": ["Measured at 173 K: a = 9.163 Å, b = 4.794 Å, c = 16.105 Å and β = 105.35° (Inorganic Chemistry, 2013; COD 4334545). The relaxed volume is 2.8% smaller. In the measured cell, the relaxed fractional coordinates put every atom but H within 0.13 Å of its measured place, and every H within 0.37 Å. A measured place of H is often rough, above all where it was found with X-rays, which hardly see H and put it too near the atom that it is bonded to.", "Measured: volume 9.75 Å³/atom (173 K, diffraction)."], "structure": {"cell": {"a": 9.131, "b": 4.695, "c": 16.043, "beta": 105.31}, "sites": [["Ag", "2a", 0.0942, -0.0038, 0.022], ["Ag", "2a", 0.3829, 0.6706, 0.0074], ["C", "2a", 0.1092, 0.4785, 0.2825], ["C", "2a", 0.1472, 0.5664, 0.1991], ["C", "2a", 0.2507, 0.3535, 0.3463], ["C", "2a", 0.2809, 0.7851, 0.7088], ["C", "2a", 0.3626, 0.8266, 0.805], ["C", "2a", 0.4852, 0.1711, 0.1803], ["O", "2a", 0.0519, 0.0366, 0.5376], ["O", "2a", 0.183, 0.594, 0.6889], ["O", "2a", 0.2838, 0.1025, 0.3296], ["O", "2a", 0.3213, 0.5052, 0.4074], ["O", "2a", 0.324, 0.9386, 0.6543], ["N", "2a", 0.0562, 0.7243, 0.3243], ["N", "2a", 0.2716, 0.7229, 0.8607], ["N", "2a", 0.4288, 0.4341, 0.5836], ["H", "2a", 0.0081, 0.8543, 0.5126], ["H", "2a", 0.0397, 0.3192, 0.7136], ["H", "2a", 0.0193, 0.3184, 0.2689], ["H", "2a", 0.0302, 0.6613, 0.381], ["H", "2a", 0.1429, 0.8755, 0.3373], ["H", "2a", 0.1543, -0.0086, 0.574], ["H", "2a", 0.1793, 0.3768, 0.1689], ["H", "2a", 0.1859, 0.8636, 0.8598], ["H", "2a", 0.2198, 0.5373, 0.8364], ["H", "2a", 0.2415, 0.7175, 0.2132], ["H", "2a", 0.3712, 0.6087, 0.5973], ["H", "2a", 0.385, 0.0537, 0.818], ["H", "2a", 0.3983, 0.2563, 0.6125], ["H", "2a", 0.4018, 0.4126, 0.5171], ["H", "2a", 0.4213, 0.265, 0.2219], ["H", "2a", 0.4556, 0.9751, 0.3906], ["H", "2a", 0.4949, 0.4471, 0.8015], ["S", "2a", 0.016, 0.2367, 0.8764], ["S", "2a", 0.3704, 0.1827, 0.0679]], "relaxed_in": "r²SCAN+rVV10", "before_relaxation": {"source": "a measured one from the Crystallography Open Database", "space_group": "P2_1", "cell": {"a": 9.163, "b": 4.794, "c": 16.105, "beta": 105.35}, "sites": [["Ag", "2a", 0.0935, 0, 0.0237], ["Ag", "2a", 0.3826, 0.6437, 0.0072], ["C", "2a", 0.1129, 0.491, 0.2828], ["C", "2a", 0.1494, 0.5754, 0.199], ["C", "2a", 0.253, 0.3697, 0.3476], ["C", "2a", 0.2821, 0.7818, 0.711], ["C", "2a", 0.3654, 0.8109, 0.8078], ["C", "2a", 0.4859, 0.1482, 0.1765], ["O", "2a", 0.0536, 0.0464, 0.539], ["O", "2a", 0.1836, 0.6012, 0.6899], ["O", "2a", 0.2869, 0.1265, 0.3307], ["O", "2a", 0.3212, 0.519, 0.4085], ["O", "2a", 0.3271, 0.9369, 0.6591], ["N", "2a", 0.0612, 0.7403, 0.3234], ["N", "2a", 0.2715, 0.7126, 0.8626], ["N", "2a", 0.4263, 0.4211, 0.5854], ["H", "2a", 0.0223, 0.8914, 0.5213], ["H", "2a", 0.0233, 0.3128, 0.7134], ["H", "2a", 0.0328, 0.3558, 0.2699], ["H", "2a", 0.0397, 0.6884, 0.3732], ["H", "2a", 0.1358, 0.8713, 0.335], ["H", "2a", 0.137, 0.0248, 0.573], ["H", "2a", 0.1794, 0.4116, 0.1734], ["H", "2a", 0.194, 0.8386, 0.8578], ["H", "2a", 0.2282, 0.5465, 0.8401], ["H", "2a", 0.2316, 0.7063, 0.2122], ["H", "2a", 0.3521, 0.5411, 0.5904], ["H", "2a", 0.3892, 0.0039, 0.8206], ["H", "2a", 0.4048, 0.2563, 0.6076], ["H", "2a", 0.4106, 0.3911, 0.5279], ["H", "2a", 0.4301, 0.2243, 0.214], ["H", "2a", 0.4721, 0.9452, 0.3935], ["H", "2a", 0.487, 0.4586, 0.8074], ["S", "2a", 0.0151, 0.2324, 0.8775], ["S", "2a", 0.3715, 0.1597, 0.0655]]}}, "notes_on_the_results": {"notes": ["DFT reaches this structure both by itself and after a learned potential has taken the relaxation's first steps. No distortion of lower symmetry was looked for, except any that an order of spins or orbitals brings, so the crystal may be unstable against one.", "Through its 3 S, Ag1 shares corners with 5 Ag (Ag–S–Ag 71 to 134°). Through its 1 N and 3 S, Ag2 shares edges with 2 Ag, and corners with 5 Ag (Ag–S–Ag 74 to 134°). That count leaves out C and O.", "The strongest bonds, judged by their lengths, form layers and separate NH₄ and H₂O groups, and the shortest contact between those is O–H at 1.72 Å. That joins two of one kind of part, and not parts of different kinds. Between atoms other than H it is O–O at 2.69 Å.", "No moments survive from a start with parallel spins.", "The band gap is direct, at Γ. The valence bands are as high at the zone-boundary point k = (0, 0, 0.5), to within 0.01 eV. Here k is in the reciprocal axes of the conventional cell."]}, "run_times": {"relaxation_and_ground_state": ["The learned potential PET-MAD, first guess at the structure, which DFT may not use (70 atoms): 41 s on 4 vCPUs (AMD EPYC).", "r²SCAN+rVV10 single point, 2 runs (70 atoms, 18 k-points, spin-polarised): 27 to 29 s each on 16 vCPUs (AMD EPYC).", "r²SCAN+rVV10 relaxation, 4 runs (70 atoms): from 30 s (15 k-points, 6 steps) to 85 s (12 k-points, 8 steps) on 16 vCPUs, summing to 3.4 min.", "r²SCAN+rVV10 single point with band energies, 2 runs (70 atoms, 18 k-points): 23 s (bands at 10 k-points) and 43 s (bands at 40 k-points) on 16 vCPUs (AMD EPYC).", "Together these used 90 vCPU-minutes."]}}